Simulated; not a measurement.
{"formula": "NiAs2O6", "space_group": "P-31m", "property": "surface energy and band edges", "of": {"face": "(1 0 -1 1)", "termination": "O, with O at 0.27 Å and As at 0.60 Å beneath it as cut"}, "method": {"name": "r²SCAN+U (U = 2.4 eV on Ni) on a slab, with HSE06 for the band edges that are marked so", "program": "dft", "known_error": "Magnets with a gap are untested, and on ten faces of other crystals ionisation energies were on average 0.8 eV too low in r²SCAN and 0.4 eV off in HSE06, and up to 1.7 and 1.1 too low. No slab in those tests had a U."}, "notes": ["The slab was started in the crystal's magnetic order, and no other was tried at the face.", "The band edges are the crystal's own, and leave out the face's states in the gap.", "The moments are sizes, for each element's outermost atoms, however deep those lie. Each is within a sphere whose radius is about 0.4 of its atom's shortest bond, so a change in that bond at the face changes the value by that alone.", "The cut breaks 6.9 As–O (1.83 Å) and 6.9 Ni–O (2.11 Å) bonds per nm², for the two new faces together.", "With a U, the d or f electrons at a face may have several states, and no other was sought.", "The slab is bare and stoichiometric. A learned potential (PET-OMat) chose its cut and starting positions, from which r²SCAN+U relaxed it, with its middle held. A reconstruction may have been missed.", "The remaining notes are on the crystal's structure and ground state.", "In our tests on oxides of divalent Mn or Ni, the gap in r²SCAN with a U was mostly too narrow, by up to 1.8 eV.", "r²SCAN+U can choose the wrong magnetic order, or give one to a crystal that really has none."], "values": {"surface_energy_J_per_m2": 1.08, "ionisation_energy_eV": 8.36, "electron_affinity_eV": 4.95, "ionisation_energy_hse06_eV": 9.18, "electron_affinity_hse06_eV": 4.54, "gap_at_face_eV": 2.63, "filled_surface_states_above_valence_top_eV": 0.61, "empty_surface_states_below_conduction_bottom_eV": 0.17, "tensile_surface_stress_averaged_over_directions_N_per_m": 1.7, "outer_atoms_move_out_from_slab_middle_A": {"O": -0.02}, "moment_within_spheres_of_topmost_atoms_μB": {"Ni": 1.72}, "their_moment_within_spheres_in_the_crystal_μB": {"Ni": 1.75}}, "structure": {"cell": {"a": 4.774, "c": 4.449}, "sites": [["Ni", "1a", 0, 0, 0], ["As", "2d", "1/3", "2/3", 0.5], ["O", "6k", 0.3621, 0, 0.2737]], "relaxed_in": "r²SCAN+U (U = 2.4 eV on Ni)", "starting_structure": "a calculated one from the Materials Project", "slab": {"atoms": 108, "thickness_A": 18.2, "surface_cell": {"a": 4.77, "b": 12.15, "gamma": 90.0}}}, "ground_state": {"method": "r²SCAN+U", "program": "dft", "energy_above_hull_meV_per_atom": 0, "magnetic_order": "antiferromagnetic"}, "run_times": {"this_property": ["The learned potential PET-OMat, first guess at the structure, which DFT may not use (18 atoms): 7 s on 4 vCPUs (Intel Xeon).", "The learned potential PET-OMat, screening and relaxations of candidate slabs, 4 runs: from 1.7 min (at most 96 atoms, 1 face) to 6.8 min (at most 96 atoms, 7 faces) on 16 vCPUs, summing to 17 min.", "r²SCAN+U relaxation in a fixed cell, 6 runs (spin-polarised, cell with vacuum): from 76 s (72 atoms, 8 k-points, 5 steps) to 3.0 min (162 atoms, 4 k-points, 5 steps) on 16 vCPUs, summing to 13 min.", "r²SCAN+U single point, 11 runs (spin-polarised): from 12 s (36 atoms, 45 k-points) to 3.8 min (162 atoms, 10 k-points, cell with vacuum) on 16 vCPUs, summing to 15 min.", "r²SCAN+U single point (18 atoms, 80 k-points, spin-polarised): 23 s on 4 vCPUs (AMD EPYC).", "r²SCAN+U single point with band energies, 3 runs (spin-polarised, cell with vacuum): from 3.2 min (108 atoms, 15 k-points, bands at 22 k-points) to 7.1 min (162 atoms, 10 k-points, bands at 14 k-points) on 16 vCPUs (AMD EPYC), summing to 14 min.", "r²SCAN+U single point with band energies, 2 runs (18 atoms, 48 k-points, bands at 1 k-point, spin-polarised): 8 s each on 4 vCPUs (AMD EPYC).", "HSE06 single point with band energies (18 atoms, 48 k-points, bands at 2 k-points, spin-polarised): 41 s on 16 vCPUs (AMD EPYC).", "HSE06 single point (108 atoms, 3 k-points, spin-polarised, cell with vacuum): 1.9 h on 32 vCPUs (AMD EPYC).", "HSE06 single point (72 atoms, 3 k-points, spin-polarised, cell with vacuum): 43 min on 16 vCPUs (AMD EPYC).", "HSE06 single point, unfinished (72 atoms, 6 k-points, spin-polarised, cell with vacuum): 5.0 h on 16 vCPUs (AMD EPYC).", "Together these used 167 vCPU-hours.", "These runs were for 3 cuts of its faces together."]}}